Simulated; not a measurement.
{"formula": "FeCO3", "space_group": "R-3c", "property": "the elastic constants, and the bulk, shear and Young's moduli", "method": {"name": "small strains, starting from the crystal as relaxed in revPBE+D3", "program": "our DFT code", "run_in": "revPBE+D3", "as_run": ["Our DFT code strained the relaxed crystal, in revPBE+D3."], "by_quantity": ["bulk modulus: revPBE+D3, Hill's mean"], "in_general": "The cell is strained slightly along each independent direction, its atoms are relaxed, and the elastic constants are read from the stresses, in the ground state's own method and magnetic order. The moduli are Hill's means for a dense polycrystal at 0 K. They say how a perfect crystal gives at first, and nothing of when it yields or breaks. Our DFT code, VASP or ABINIT gives the forces and stresses, and our own scripts fit the constants to them. Outside our DFT code they also relax the atoms, and they correct VASP's stress for its cutoff."}, "notes": ["Our DFT code strained the relaxed crystal, in revPBE+D3."], "caution": "Some of these results are doubtful; see the notes after them.", "structure": {"cell": {"a": 4.712, "c": 15.241}, "sites": [["Fe", "6b", 0, 0, 0], ["C", "6a", 0, 0, 0.25], ["O", "18e", 0.2751, 0, 0.25]], "relaxed_in": "revPBE+D3", "starting_structure": "a measured one from the Crystallography Open Database"}, "values": {"bulk_modulus_in_GPa": 114, "shear_modulus_in_GPa": 46, "Young's_modulus_in_GPa": 122}, "notes_on_the_results": {"notes": ["Elastic constants in GPa (atoms relaxed under strains of about 1%, x along a and y in the plane of a and b, averaged over magnetic domains): C₁₁ = 221, C₁₂ = 103, C₁₃ = 73.8, C₃₃ = 131, C₄₄ = 39.1, C₁₄ = 14.3.", "A polycrystal, by Hill's mean: bulk modulus 114 GPa, shear modulus 46.1 GPa, Young's modulus 122 GPa, Poisson's ratio 0.32."], "on_the_method": {"caveats": ["D3's coefficients change steeply with this crystal's size, which may have given it a false cell, energy, modulus or magnetic order."]}}, "run_times": {"this_calculation": ["Our DFT code, revPBE+D3 relaxation in a fixed cell for the elastic constants, 9 runs (20 atoms, 840 k-points, spin-polarised): from 2.6 min (3 steps) to 14 min (6 steps) on 16 vCPUs, summing to 62 min."]}}